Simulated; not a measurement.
{"formula": "MnAs", "space_group": "P6_3/mmc", "property": "relaxed structure and ground state", "method": {"name": "revPBE+D3", "program": "dft", "in_general": "The crystal is relaxed with density functional theory in a plane-wave PAW code, using revPBE+D3, with spin. That is revPBE, a GGA functional, with the D3(BJ) correction for dispersion forces. DFT starts from a learned potential's guess (PET-MAD or PET-OMat) where that lies near the starting structure, and from the starting structure too where the guess goes far. A few collinear magnetic orders are tried wherever a moment survives, and the relaxation keeps the starting symmetry unless such an order lowers it. All this is at 0 K, for perfectly ordered crystals, without zero-point energy, spin–orbit coupling or a Hubbard U.", "caveats": ["It is sometimes given in P6₃mc, a subgroup of this structure's P6₃/mmc."]}, "values": {"volume_Å3_per_atom": 14.79, "density_g_per_cm3": 7.29, "formation_energy_eV_per_atom": -0.292, "band_gap_eV": 0.0, "magnetic_order": "antiferromagnetic", "net_spin_moment_μB_per_formula_unit": 0.0, "largest_atomic_spin_moment_μB": 2.48}, "structure": {"cell": {"a": 3.59, "c": 5.3}, "sites": [["Mn", "2a", 0, 0, 0], ["As", "2c", "1/3", "2/3", 0.25]], "relaxed_in": "revPBE+D3", "starting_structure": "a measured one from the Crystallography Open Database", "before_relaxation": {"space_group": "P6_3/mmc", "cell": {"a": 3.71, "c": 5.691}, "sites": [["Mn", "2a", 0, 0, 0], ["As", "2c", "1/3", "2/3", 0.25]]}}, "measured": ["Measured at an unlisted temperature: a = 3.710 Å and c = 5.691 Å (Wyckoff, Crystal Structures, volume 1, 1963; COD 9008898). That cell is probably in the old kX units, and so may be 0.2% too short. The relaxed volume is 12.8% smaller."], "notes_on_the_results": {"notes": ["Relaxed MnAs: space group P6_3/mmc, 4 atoms in the primitive cell, 14.79 Å³ per atom, 7.29 g/cm³", "Neighbours: Mn has 6 As at 2.46 Å and 2 Mn at 2.65 Å [MnAs₆ octahedron, angles 86 to 94°]. As has 6 Mn at 2.46 Å.", "Formation energy: −0.292 eV per atom, from antiferromagnetic γ-Mn (space group I4/mmm, not its usual form) and grey As (space group R-3m).", "Magnetism: antiferromagnetic, with no net moment. Spins are opposed in half of the Mn–Mn pairs at 2.65 Å and in none at 3.59 Å. The spins form (001) layers 2.7 Å apart, two up and two down. The moments within atomic spheres, whose radii are about 0.4 of each atom's shortest bond and so grow with it, are Mn ±2.48; As ±0.09 and 0.00 μB.", "This is the lowest state found from 20 collinear starts. On the structure relaxed from parallel spins, rougher runs with fewer k-points give the states these energies in meV per Mn, by the share of Mn–Mn pairs that are opposed: this order (half at 2.70 Å, none at 3.56 Å and none at 6.17 Å), −3.3; parallel, 0; none at 2.70 Å, 1/3 at 3.56 Å and 2/3 at 6.17 Å, +7.1; all at 2.70 Å, none at 3.56 Å and none at 6.17 Å, +34. With each relaxed and with the full k-points, this state lies 7.0 meV per Mn below parallel spins. The list leaves out further states, from +42 up.", "Band gap (revPBE+D3): none, so it is a metal. The density of states at the Fermi level, averaged over about 0.1 eV, is 0.61 per eV per atom."]}, "run_times": {"this_calculation": ["The learned potential PET-OMat, first guess at the structure, which DFT may not use (4 atoms): 8 s on 4 vCPUs (Intel Xeon).", "revPBE+D3 single point, 23 runs: from 4 s (4 atoms, 196 k-points, spin-polarised) to 42 s (8 atoms, 2,166 k-points, spin-polarised) on 4 vCPUs (AMD EPYC), summing to 4.1 min.", "revPBE+D3 single point, 3 runs (16 atoms, 252 k-points, spin-polarised, light settings): 5 to 16 s each on 16 vCPUs, summing to 31 s.", "revPBE+D3 relaxation, 3 runs (spin-polarised): from 18 s (4 atoms, 700 k-points, 9 steps) to 41 s (8 atoms, 484 k-points, 8 steps) on 4 vCPUs (AMD EPYC), summing to 86 s.", "revPBE+D3 relaxation, 2 runs (4 atoms, 4,332 k-points, spin-polarised): 10 s (4 steps) and 17 s (6 steps) on 16 vCPUs.", "revPBE+D3 single point with band energies (8 atoms, 2,166 k-points, bands at 162 k-points, spin-polarised): 14 s on 16 vCPUs (AMD EPYC).", "s-dftd3, D3 dispersion energies at several volumes (4 atoms): 1 s on 4 vCPUs (Intel Xeon).", "Together these used 42 vCPU-minutes."]}}